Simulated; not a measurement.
{"formula": "Co3RuIr4", "space_group": "P4/mmm", "property": "optical response and colour of a metal", "method": {"name": "r²SCAN", "program": "dft", "known_error": "In our tests on 21 metals, its reflectance near 633 nm missed the measured one by 4 percentage points in the median, but by 19 to 28 in copper, TiN and AuAl₂, and in an earlier test by 38 in VN."}, "notes": ["The spectrum is that of independent particles, without local fields or spin–orbit coupling. The free electrons' damping isn't calculated, but taken as 0.1 eV. The transitions between bands are smeared by 0.1 eV, and their lifetimes, which would smooth peaks and dips, are left out.", "A reflectance is a flat surface's at normal incidence, and the colour is that of its mirror reflection in daylight. They and ε are means over polarisations. The film is free-standing and has that mean ε, and the sunlight is AM1.5G. The sphere is far smaller than the wavelength, and a value for a range is a mean over photon energy.", "These are the figures of the magnetic order that is given, and can change much with that order. The plasma energy and colour can be far off if the moments are false.", "The lowest plasmon is taken as the first energy at which ε₁ rises through zero with an ε₂ under 2, or under 5 if that zero is sharp.", "The remaining notes are on the crystal's structure and ground state.", "r²SCAN puts the magnetic metals Cr, Fe and Co too low in energy beside many of their compounds, so one that has been made can seem unstable, most of all where that element is among its competing phases.", "r²SCAN can give a metal moments that are too large, or that the real one lacks, and can choose the wrong order."], "structure": {"cell": {"a": 2.68, "c": 14.422}, "sites": [["Co", "1a", 0, 0, 0], ["Co", "2g", 0, 0, 0.2431], ["Ru", "1b", 0, 0, 0.5], ["Ir", "2h", 0.5, 0.5, 0.1223], ["Ir", "2h", 0.5, 0.5, 0.3693]], "relaxed_in": "r²SCAN", "starting_structure": "a calculated one from the Alexandria database"}, "values": {"unscreened_plasma_energy_of_free_electrons_eV": 6.12, "least_unscreened_plasma_energy_over_polarisations_eV": 4.37, "polarisation_of_plasmon_and_onset": "across c", "lowest_plasmon_eV": null, "interband_onset_eV": null, "reflectance_percent": {"450 nm": 74, "550 nm": 75, "633 nm": 76, "650 nm": 76}, "permittivity_at_633_nm": {"ε1": -25, "ε2": 41}, "interband_ε2": {"0.5 eV": 170, "0.75 eV": 113, "1 eV": 81, "1.25 eV": 66, "1.5 eV": 53, "2 eV": 39, "3 eV": 16, "5 eV": 6.9}, "plasmonic_quality_−ε1/ε2_at_633_nm": 0.61, "colour_CIELAB": {"L*": 89, "a*": 0, "b*": 1, "C*": 1}, "sunlight_absorbed_by_an_opaque_piece_percent": 23, "daylight_through_a_10_nm_film_percent": 9, "width_of_hyperbolic_range_eV": 0.0, "absorption_of_a_small_sphere_in_water_um2_per_um3": {"400 to 700 nm": 7.6, "700 to 1350 nm": 2.0}, "mean_interband_ε2_from_800_to_2500_nm": 91}, "ground_state": {"method": "r²SCAN", "program": "dft", "energy_above_hull_meV_per_atom": 64, "magnetic_order": "ferrimagnetic"}, "notes_on_the_results": {"notes": ["The free electrons' plasma energy is 6.12 eV (6.8 across c and 4.4 along c). The plasmon is given for light polarised across c, where the crystal conducts best. That polarisation's ε₁ first rises through zero at 9.53 eV, but with an ε₂ of 3.1 that is too damped to count as a plasmon. With such a loss a zero counts only if its width is under a fifth of its energy, and this one's width is more than that energy. That polarisation has no plasmon up to 24 eV.", "For light polarised across c, the ε₂ of the transitions between bands is already over 1 at 0.3 eV, the lowest energy that is looked at, so no onset is given.", "The absorption of a small sphere of it in water has no strong, clear peak between 0.5 and 5 eV, but rises to 55 μm² per μm³ by 5 eV. The sphere's plasmon needs ε₁ near −3.5 and a small ε₂."]}, "run_times": {"this_property": ["r²SCAN single point with independent-particle optics (8 atoms, 900 k-points, 450-point k-mesh for the optics, 146 bands, k·p interpolation between the k-points, spin-polarised): 4.3 min on 4 vCPUs (AMD EPYC)."]}}